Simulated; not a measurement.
{"title": "Selective deposition: binding and first reactions of BuCN [pentanenitrile] on amorphous SiO₂ with 4.1 OH per nm²", "notation": "A star marks what is bound to the surface. ·H marks a molecule or ligand that has taken up a hydrogen.", "series": [{"series": "Selective deposition: BuCN [pentanenitrile] on each surface", "what_changes": "the surface"}, {"series": "Selective deposition: each inhibitor on amorphous SiO₂ with 4.1 OH per nm²", "what_changes": "the inhibitor"}], "method": {"slab": "The slab was cut from a glass that the learned potential PET-MAD-S 1.6 quenched from the melt, and that r²SCAN+rVV10 relaxed to zero stress. Its lower part is held, and the cut bonds there are capped with H or OH. That potential chose which silanols to condense, and annealed the top, and r²SCAN+rVV10 then chose among several forms. For this record DFT relaxed all but the 34 held atoms of the slab's 101 (Si₂₉H₁₂O₆₀), in a periodic cell of 12.05 by 12.04 Å at 91° (1.45 nm²) that is 30 Å high.", "dft": "Plane-wave PAW DFT, with a cutoff of 540 eV (around which the plane waves fade out), the Γ point alone, Gaussian smearing of 0.01 eV and a dipole correction. Each gas is one molecule in a box, at the same cutoff. Structures were converged on r²SCAN+rVV10's own forces, to 0.03 eV/Å unless a doubt says otherwise, by our optimiser, in which a learned potential only chooses the next point. Each energy is then a single point with a search for lower electronic states, magnetic ones included. The values in HSE06-D3(BJ), optB88-vdW, rev-vdW-DF2 and ωB97M-V are such single points on r²SCAN+rVV10's structures, and not those methods' own minima or saddles.", "search_for_poses": "Poses of the whole molecule were proposed by the learned potential PET-MAD-S 1.6.0 and another learned potential, from 240 starts and by brief heating. DFT relaxed 6 of the lowest. The bound state is the lowest that stayed whole, of those and of the reactions' own starts, and a lower one may exist.", "search_for_reactions": "The sorts of reaction were chosen by rule, from the molecule's groups and the face's sites. Each was searched with the potential PET-MAD (PET-MAD-S 1.6, learned from r²SCAN without spin), with D3(BJ) added, from many docked starts at a few sites of each kind and from the lowest poses, by climbing from half-made bonds and by driving them. A second search with a learned potential proposed further paths. DFT followed the likeliest paths of the likeliest sorts, going by their tops and by how firmly their products are held. A product is its own path's, and a lower one may lie at another site. A saddle has a negative curvature in DFT, and was followed down on both sides. No barrier was searched for between the gas, the bound state and a path's own start. A lower path, or another reaction altogether, may exist.", "warnings": "The optimiser's points go through the program's interface for dynamics, which can warn of a trajectory's energy whenever the search jumps to an unrelated structure. A real change of electronic state at a given structure shows against its single point, and is then listed as a doubt.", "states": "All of these are r²SCAN+rVV10's, unless a key names another method. An atom's number is its place in the cell, and a bonded neighbour is any atom within about 1.3 times the sum of the covalent radii, which at a saddle can be a mere contact. Energies count from the surface before the step, with any arriving gas far away. An imaginary wavenumber is from DFT's curvature along a direction that the optimiser's model gave, so its size is a lower limit. A slab's gap and edges are those of the whole thin slab at its k-points, surface states and underside included, so they aren't the material's own. Where a molecule has no bound empty level, its LUMO is a state of its box. The dipole is the whole cell's, and is positive where its positive end is on top. Lists of vibrations hold the other atoms still, and so can give a smaller imaginary one. Positions are those of the molecule and the atoms that hold it, with the vacuum along +z."}, "known_errors": ["This method's transition states missed our check against measurements: r²SCAN+rVV10 put 18 of 19, mostly of small molecules on silicon and metals, lower against the gas than experiments do, and was off by 0.38 eV on average (76% of their mean size, or 3.7 decades in a rate at 250 °C), and rev-vdW-DF2 by 0.30 eV (59%). A second check judged r²SCAN+rVV10's mean errors by pass marks that we fixed beforehand. Its measurements are mostly of small molecules, and its desorptions mostly of weakly bound ones, near 200 K. The 55 free-energy barriers to desorption from metals were 22% off, mostly too high, which passes, but is no better than guessing one value for all (rev-vdW-DF2 was 30% off, mostly too low, and misses). Without Au and Ag r²SCAN+rVV10's error is 32%, which would miss. The 31 on bare oxides and graphite were 18% off, which passes (rev-vdW-DF2 was 29% off, and misses). The 20 prefactors of desorption were 1.5 decades off, mostly too high, which only just passes, but is no better than guessing one value for all. The 16 free-energy barriers to a first reaction on metals were 26% off, mostly too low, which misses (rev-vdW-DF2 was 26% off, mostly too low, and misses). The 14 free-energy barriers to a layer's decomposition on metals were 51% off, mostly too high, which misses, and is no better than guessing one value for all (rev-vdW-DF2 was 50% off, and misses). The worst was four times too high, in a perfect layer that left its fragments no free site, and 3 more layers gave no value. The 10 chances that a precursor reacts at a collision were 4.2 decades off, too high in 8, which misses, and is no better than guessing one value for all (rev-vdW-DF2 was 4.0 decades off, too high in 8, and misses). About half of those references are our estimates from the dose that saturates a face, whereas the calculation is for its best site. The 12 chances that H₂ or CH₄ reacts at a collision with a metal were 1.6 decades off, too high in 12, which passes (rev-vdW-DF2 was 1.0 decades off, too high in 10, and passes). The 43 full layers' densities were 27% off, which misses. On metals the outcome was right for 42 of 43 molecules that react on heating, and 18 of 27 that leave whole, which misses. Another 5 of its slowest cases hadn't ended. No rate was checked for a precursor of Mo, Ru or Hf, on a native oxide, or for any precursor on a layer.", "In r²SCAN+rVV10, 39 bound states moved by 0.02 eV on average (1% of the binding), and by 0.2 eV at most. The tops of 34 fastest reactions moved by 0.11 eV (11% of the barrier): four were lower by 0.1 to 0.5 eV, and three were higher, the worst by 0.8 and 1.2 eV. Once a slower reaction's top fell by 0.5 eV, which made it the fastest. Both searches share their potentials and their rules for sites, so they can miss the same path.", "Outside the rates, energies are electronic ones, extrapolated to no smearing, with no zero-point, thermal or entropy terms and no spin–orbit coupling. They hold for this slab and coverage, and the slab's size wasn't varied for this case.", "The face is one ideal slab, without steps, defects or impurities other than any that its description names, and it carries one such molecule in each cell.", "These are calculated steps on ideal slabs, and no forecast of whether or where a film grows, even where the methods agree. A rule that we built on such steps called 22 of 50 published cases of selective deposition rightly (44%), where always saying “no selectivity” gets 25.", "The SiO₂ slab isn't in its lowest form. The values here count from the slab as it was prepared, unless they say otherwise."], "doubts": ["This is one patch of 1.5 nm² of one glass, whose sites differ from each other and from other patches'. It has strained small rings, and hollows about 5 Å deep."], "binding": {"value": {"quantity": "adsorption energy, which is negative where it binds. With its sign turned it's the barrier to desorption, if none lies in the way of adsorption", "eV": {"r²SCAN+rVV10": -1.25, "HSE06-D3(BJ)": -1.32, "optB88-vdW": -1.45, "rev-vdW-DF2": -1.19, "ωB97M-V": -1.25}, "agreement": "The slab's 5 methods with dispersion agree on the sign, and span 0.26 eV, or 21% of r²SCAN+rVV10's value."}, "relaxed_poses_above_the_lowest_in_r²SCAN+rVV10_eV": "0.00, 0.06, 0.06, 0.07, 0.08, 0.60. These are the relaxations' own energies, before any search for a lower magnetic state.", "held_by": "2 hydrogen bonds between its N and the face's H", "shortest_distances_Å": {"its N to the face's H": 1.78}, "states": {"the surface alone": {"bonded_neighbours_Å": {"H93": "O92 0.96", "H101": "O100 0.96"}, "bader_charges_e": {"H93": 0.61, "H101": 0.62}, "gap_eV": {"r²SCAN+rVV10": 6.22, "HSE06-D3(BJ)": 7.34}, "band_edges_from_the_vacuum_eV": {"r²SCAN+rVV10": {"highest_filled": -8.15, "lowest_empty": -1.93}, "HSE06-D3(BJ)": {"highest_filled": -9.09, "lowest_empty": -1.75}}, "dipole_e_Å": -0.49}, "the free molecule": {"bonded_neighbours_Å": {"N107": "C106 1.15"}, "bader_charges_e": {"N107": -1.27}, "homo_lumo_gap_eV": {"r²SCAN+rVV10": 7.72, "HSE06-D3(BJ)": 8.13}}, "the bound molecule": {"bonded_neighbours_Å": {"H93": "O92 0.97", "H101": "O100 0.98", "N107": "C106 1.15"}, "bader_charges_e": {"H93": 0.63, "H101": 0.66, "N107": -1.38, "sum over the atoms from the gas": 0.05}, "gap_eV": {"r²SCAN+rVV10": 6.2, "HSE06-D3(BJ)": 7.27}, "dipole_e_Å": -0.6}}, "vibrations": {"method": "r²SCAN+rVV10, harmonic, with imaginary wavenumbers written as negative", "moving_atoms": "C5H11N", "zero_point_energy_less_the_reactants_eV": 0.06, "wavenumbers_per_cm": [3609, 3284, 3118, 3099, 3093, 3078, 3052, 3039, 3036, 3026, 2997, 2315, 1499, 1492, 1481, 1479, 1435, 1401, 1381, 1367, 1326, 1306, 1244, 1207, 1117, 1102, 1076, 1019, 974, 942, 923, 874, 843, 814, 738, 681, 596, 439, 429, 401, 327, 278, 217, 173, 130, 112, 88, 80, 56, 45, 43]}, "positions_Å": "O92 11.28 0.77 15.76; H93 11.67 1.64 15.94; O100 11.08 5.33 15.84; H101 11.71 4.58 15.79; C102 16.77 5.18 14.51; C103 16.18 5.00 15.90; C104 16.19 3.56 16.40; C105 15.39 2.59 15.51; C106 13.98 2.93 15.54; N107 12.88 3.25 15.63; H108 16.17 4.71 13.73; H109 16.85 6.24 14.26; H110 17.77 4.74 14.45; H111 15.15 5.39 15.92; H112 16.74 5.61 16.61; H113 15.80 3.50 17.41; H114 17.22 3.18 16.42; H115 15.50 1.56 15.85; H116 15.73 2.62 14.47"}, "reactions": [{"sort": "addition of the face's O–H across its C≡N bond", "equation": "O–H* + BuCN → O–(BuCN·H)*", "reacting_bonds": {"where_the_path's_search_began": "at an OH bonded to one Si, with the proton of a neighbour, an OH bonded to one Si", "bonds_to_form": ["H97–N107", "C106–O98"], "bonds_to_break": ["O96–H97"], "pairs_that_the_search_drew_together": ["H99–O96"], "bonds_free_to_break_or_stay": ["O98–H99"]}, "outcome": "One saddle was found on the path.", "doubts": ["Some of these results are doubtful; see the notes after them."], "values": [{"quantity": "barrier, from the bound molecule to the highest saddle", "eV": {"r²SCAN+rVV10": 1.8, "HSE06-D3(BJ)": 2.05, "optB88-vdW": 1.91, "rev-vdW-DF2": 1.73, "ωB97M-V": 2.2}, "agreement": "The slab's 5 methods with dispersion span 0.47 eV, or 26% of r²SCAN+rVV10's value."}, {"quantity": "energy of the highest saddle, from the reactants apart", "eV": {"r²SCAN+rVV10": 0.55, "HSE06-D3(BJ)": 0.73, "optB88-vdW": 0.46, "rev-vdW-DF2": 0.54, "ωB97M-V": 0.95}, "agreement": "The slab's 5 methods with dispersion agree on the sign, and span 0.49 eV, or 89% of r²SCAN+rVV10's value."}, {"quantity": "reaction energy with all the products on the surface, from the reactants apart", "eV": {"r²SCAN+rVV10": -0.51, "HSE06-D3(BJ)": -0.51, "optB88-vdW": -0.46, "rev-vdW-DF2": -0.38, "ωB97M-V": -0.38}, "agreement": "The slab's 5 methods with dispersion agree on the sign, and span 0.13 eV, or 25% of r²SCAN+rVV10's value."}], "states": [{"state": "the path's start", "is": "a minimum", "energy_eV": -0.73, "lengths_Å": {"H97–N107": 1.99, "C106–O98": 3.05, "O96–H97": 0.97, "H99–O96": 1.64, "O98–H99": 0.98}, "bonded_neighbours_Å": {"O96": "H97 0.97, Si72 1.63", "H97": "O96 0.97", "O98": "H99 0.98, Si74 1.60", "H99": "O98 0.98", "C106": "N107 1.15, C105 1.44", "N107": "C106 1.15"}, "bader_charges_e": {"O96": -1.45, "H97": 0.63, "O98": -1.5, "H99": 0.66, "C106": 0.99, "N107": -1.37, "sum over the atoms from the gas": 0.04}, "gap_eV": {"r²SCAN+rVV10": 6.34, "HSE06-D3(BJ)": 7.48}, "dipole_e_Å": -0.03}, {"state": "the saddle", "is": "a saddle", "energy_eV": 0.55, "lengths_Å": {"H97–N107": 1.16, "C106–O98": 2.01, "O96–H97": 1.35, "H99–O96": 1.12, "O98–H99": 1.29}, "angles_deg": {"O96–H97–N107": 156, "H99–O98–C106": 94}, "imaginary_wavenumber_per_cm": 820, "bonded_neighbours_Å": {"O96": "H99 1.12, Si72 1.61", "H97": "N107 1.16", "O98": "Si74 1.59", "H99": "O96 1.12", "C106": "N107 1.18, C105 1.45", "N107": "H97 1.16, C106 1.18"}, "bader_charges_e": {"O96": -1.49, "H97": 0.59, "O98": -1.43, "H99": 0.67, "C106": 1.07, "N107": -1.41, "sum over the atoms from the gas": 0.05}, "gap_eV": {"r²SCAN+rVV10": 5.77, "HSE06-D3(BJ)": 6.85}, "dipole_e_Å": 0.06}, {"state": "the path's end", "is": "a minimum", "energy_eV": -0.51, "lengths_Å": {"H97–N107": 1.02, "C106–O98": 1.4, "O96–H97": 2.16, "H99–O96": 0.96, "O98–H99": 1.88}, "bonded_neighbours_Å": {"O96": "H99 0.96, Si72 1.61", "H97": "N107 1.02", "O98": "C106 1.40, Si74 1.63", "H99": "O96 0.96", "C106": "N107 1.26, O98 1.40, C105 1.49", "N107": "H97 1.02, C106 1.26"}, "bader_charges_e": {"O96": -1.48, "H97": 0.41, "O98": -1.42, "H99": 0.64, "C106": 1.29, "N107": -1.28, "sum over the atoms from the gas": 0.2}, "gap_eV": {"r²SCAN+rVV10": 5.74, "HSE06-D3(BJ)": 6.79}, "dipole_e_Å": -0.28}], "vibrations_at_its_top": {"method": "r²SCAN+rVV10, harmonic, with imaginary wavenumbers written as negative", "moving_atoms": "C5H11NO2", "zero_point_energy_less_the_reactants_eV": -0.12, "wavenumbers_per_cm": [3103, 3100, 3097, 3085, 3049, 3033, 3025, 3020, 3003, 2101, 1839, 1704, 1501, 1497, 1488, 1480, 1445, 1409, 1368, 1366, 1322, 1308, 1268, 1224, 1195, 1185, 1121, 1111, 1074, 1065, 1020, 987, 944, 933, 889, 795, 772, 748, 641, 576, 522, 441, 391, 364, 316, 273, 237, 229, 173, 171, 142, 98, 83, 51, 43, 27, -814]}, "positions_Å": {"the saddle": "Si72 8.22 6.40 14.77; Si74 7.39 1.88 14.84; O96 8.21 5.06 15.66; H97 9.00 4.62 16.66; O98 7.39 2.88 16.08; H99 7.66 4.09 15.73; C102 6.79 -1.04 18.26; C103 7.01 0.01 19.35; C104 7.24 1.41 18.81; C105 8.59 1.52 18.07; C106 8.83 2.83 17.50; N107 9.39 3.88 17.46; H108 7.66 -1.15 17.61; H109 6.59 -2.02 18.70; H110 5.94 -0.77 17.63; H111 7.85 -0.29 19.99; H112 6.13 0.04 20.00; H113 7.23 2.14 19.62; H114 6.45 1.69 18.11; H115 8.66 0.78 17.27; H116 9.42 1.34 18.76", "the path's end": "Si72 8.22 6.44 14.73; Si74 7.42 1.75 14.79; O96 8.33 5.11 15.63; H97 9.66 3.63 16.48; O98 7.53 2.63 16.17; H99 7.63 4.46 15.72; C102 6.01 -1.16 18.45; C103 6.32 0.01 19.38; C104 6.75 1.28 18.64; C105 8.11 1.11 17.95; C106 8.50 2.28 17.11; N107 9.61 2.87 17.17; H108 6.88 -1.49 17.89; H109 5.64 -2.02 19.01; H110 5.23 -0.88 17.73; H111 7.10 -0.28 20.09; H112 5.43 0.25 19.97; H113 6.81 2.12 19.34; H114 6.00 1.54 17.89; H115 8.07 0.24 17.29; H116 8.90 0.94 18.68"}, "notes_on_the_results": {"doubts": ["Another proposed path, which might be lower, came to nothing in DFT. The path has a hump, at which no saddle was found."]}}], "rates": {"about": "Rates are by transition-state theory, from each named method's energies on r²SCAN+rVV10's structures, with a value for each temperature. The spread is the range of the methods' logarithms. rev-vdW-DF2 and optB88-vdW are close kin, so their agreement shows little. Gases are ideal, with their translation, rigid rotation, symmetry number and spin. Calculated vibrations are r²SCAN+rVV10's harmonic ones, of the whole molecule and of the surface's light atoms that it engages. A small imaginary one counts as real, and any under 50 cm⁻¹ is raised to that. Every site is taken to cover 0.2 nm², to match the calculated one, to ignore its neighbours and to trap each molecule that strikes it while it's empty. Desorption follows from that by detailed balance. “At once” marks a constant over kT/h, about 10¹³ s⁻¹, where this theory fails and no spread is given. A reaction's rate is how fast an unreacted site is converted for good, if that were its only reaction. A product can fall back until its by-product leaves, or until a further step uses it up, which is assumed to take a second. Only the time that a site spends unreacted is counted, so a rate can exceed that step's. The rate includes the wait for a molecule, so it can't exceed the collisions, and methods that all reach that limit may still differ on the barrier. Tunnelling, other conformers and a weakly bound molecule's free gliding are left out, so the spread isn't the whole error. These are single steps on an ideal face, and not rates of growth.", "celsius": [150, 250, 350, 450], "gas_pressure_Pa": 10, "log10_collisions_with_a_site_per_second": [4.4, 4.4, 4.4, 4.3], "the_whole_molecule": {"vibrations": "calculated", "entropy_of_adsorption_J_per_mol_K_at_250_C_and_1_bar": -192, "desorption": {"log10_prefactor_per_second_at_250_C": 18.2, "arrhenius_activation_energy_eV_at_250_C": {"r²SCAN+rVV10": 1.14, "rev-vdW-DF2": 1.09, "optB88-vdW": 1.35, "HSE06-D3(BJ)": 1.22, "ωB97M-V": 1.14}, "log10_rate_constant_per_second": {"r²SCAN+rVV10": [4.6, 7.2, 9.0, 10.2], "rev-vdW-DF2": [5.2, 7.7, 9.4, 10.6], "optB88-vdW": [2.1, 5.2, 7.3, 8.7], "HSE06-D3(BJ)": [3.7, 6.5, 8.3, 9.7], "ωB97M-V": [4.6, 7.2, 8.9, 10.2], "spread": [3.1, 2.5, 2.1, 1.9]}}, "log10_share_of_sites_taken_if_it_did_not_react": {"r²SCAN+rVV10": [-0.4, -2.8, -4.6, -5.9], "rev-vdW-DF2": [-0.8, -3.3, -5.0, -6.2], "optB88-vdW": [0.0, -0.8, -2.9, -4.4], "HSE06-D3(BJ)": [-0.1, -2.1, -4.0, -5.3], "ωB97M-V": [-0.4, -2.8, -4.6, -5.9], "spread": [0.8, 2.5, 2.1, 1.8]}}, "reactions": [{"equation": "O–H* + BuCN → O–(BuCN·H)*", "note": "By r²SCAN+rVV10 at 150 °C its product mostly falls back, so its rate rests on the assumed further step, and would be higher if that is quicker.", "vibrations": "calculated", "over_its_transition_state_from_the_bound_molecule": {"log10_prefactor_per_second_at_250_C": 12.8, "arrhenius_activation_energy_eV_at_250_C": {"r²SCAN+rVV10": 1.63, "rev-vdW-DF2": 1.56, "optB88-vdW": 1.74, "HSE06-D3(BJ)": 1.89, "ωB97M-V": 2.03}, "log10_rate_constant_per_second": {"r²SCAN+rVV10": [-6.7, -3.0, -0.4, 1.4], "rev-vdW-DF2": [-5.9, -2.3, 0.1, 1.9], "optB88-vdW": [-8.0, -4.0, -1.3, 0.6], "HSE06-D3(BJ)": [-9.7, -5.4, -2.5, -0.4], "ωB97M-V": [-11.4, -6.8, -3.6, -1.4], "spread": [5.5, 4.5, 3.7, 3.3]}}, "log10_reverse_rate_constant_per_second": {"r²SCAN+rVV10": [3.1, 5.0, 6.4, 7.4], "rev-vdW-DF2": [4.8, 6.4, 7.6, 8.4], "optB88-vdW": [4.8, 6.5, 7.6, 8.4], "HSE06-D3(BJ)": [1.0, 3.3, 5.0, 6.1], "ωB97M-V": [-0.1, 2.5, 4.2, 5.5], "spread": [4.9, 4.0, 3.4, 2.9]}, "log10_rate_of_first_reaching_its_product_per_site_per_second": {"r²SCAN+rVV10": [-7.0, -5.8, -5.0, -4.5], "rev-vdW-DF2": [-6.7, -5.6, -4.9, -4.4], "optB88-vdW": [-8.0, -4.9, -4.2, -3.8], "HSE06-D3(BJ)": [-9.8, -7.5, -6.5, -5.7], "ωB97M-V": [-11.8, -9.6, -8.2, -7.2], "spread": [5.1, 4.7, 4.0, 3.4]}, "log10_rate_per_site_per_second": {"r²SCAN+rVV10": [-10.1, -10.8, -11.4, -11.8], "rev-vdW-DF2": [-11.5, -12.0, -12.4, -12.7], "optB88-vdW": [-12.8, -11.4, -11.8, -12.2], "HSE06-D3(BJ)": [-10.8, -10.8, -11.4, -11.9], "ωB97M-V": [-12.0, -12.0, -12.5, -12.8], "spread": [2.7, 1.2, 1.1, 1.0]}}]}, "run_times": ["placing of the adsorbate's starts, by geometry alone: 3 s on 4 vCPUs (Intel Xeon).", "relaxations with a learned potential, and not DFT, 2 runs (116 atoms): 3 to 55 s each on one shared H100.", "anneals by molecular dynamics, and relaxations with a learned potential, and not DFT, 3 runs (116 atoms): 27 to 89 s each on one shared H100.", "search for poses with the learned potential PET-MAD-S 1.6.0 and D3 (116 atoms): 1,889 s on 16 vCPUs (AMD EPYC).", "r²SCAN+rVV10 relaxation, with the learned potential PET-MAD choosing the steps, 11 runs (101 to 116 atoms): 36 to 276 s each on 16 vCPUs (AMD EPYC, Intel Xeon).", "r²SCAN+rVV10 single point, with a search for lower electronic states, 12 runs (101 to 116 atoms): 43 to 175 s each on 16 vCPUs (AMD EPYC, Intel Xeon).", "r²SCAN+rVV10 relaxation of a molecule in the DFT code, with the learned potential PET-MAD choosing the steps (15 atoms): 28 s on 8 vCPUs (AMD EPYC).", "r²SCAN+rVV10 single point of a molecule in the DFT code, with a search for lower electronic states (15 atoms): 35 s on 8 vCPUs (AMD EPYC).", "search for the step's paths with the learned potential PET-MAD and D3(BJ) (116 atoms): 5,425 s on 16 vCPUs (AMD EPYC).", "first guesses at the step's saddles with the learned potential PET-MAD and D3(BJ) (116 atoms): 375 s on 16 vCPUs (Intel Xeon).", "searches for saddles and their ends with a learned potential, and not DFT, 3 runs (116 atoms): 58 to 410 s each on one shared H100.", "turning groups about their bonds, with no energies: 4 s on 4 vCPUs (AMD EPYC).", "checks of the proposed structures with the learned potential PET-MAD and D3(BJ) (116 atoms): 239 s on 8 vCPUs (AMD EPYC).", "r²SCAN+rVV10 search for saddles and their ends in the DFT code, with the learned potential PET-MAD choosing the steps, 2 runs (116 atoms): 211 to 1,688 s each on 32 vCPUs (AMD EPYC).", "rev-vdW-DF2 single point of a molecule in the DFT code, with a search for lower electronic states (15 atoms): 61 s on 8 vCPUs (Intel Xeon).", "optB88-vdW single point of a molecule in the DFT code, with a search for lower electronic states (15 atoms): 59 s on 8 vCPUs (Intel Xeon).", "HSE06-D3(BJ) single point of a molecule in the DFT code, with a search for lower electronic states (15 atoms): 80 s on 8 vCPUs (Intel Xeon).", "ωB97M-V single point of a molecule in the DFT code, with a search for lower electronic states (15 atoms): 304 s on 8 vCPUs (Intel Xeon).", "rev-vdW-DF2 single point, with a search for lower electronic states, 2 runs (101 to 116 atoms): 30 to 80 s each on 16 vCPUs (AMD EPYC, Intel Xeon).", "optB88-vdW single point, with a search for lower electronic states, 2 runs (101 to 116 atoms): 28 to 41 s each on 16 vCPUs (AMD EPYC).", "HSE06-D3(BJ) single point, with a search for lower electronic states (101 atoms): 16 s on one H200.", "ωB97M-V single point, with a search for lower electronic states (101 atoms): 32 s on one H200.", "rev-vdW-DF2 single points on 3 structures in the DFT code, with a search for lower electronic states, 2 runs (116 atoms): 131 to 180 s each on 16 vCPUs (AMD EPYC, Intel Xeon).", "optB88-vdW single points on 3 structures in the DFT code, with a search for lower electronic states, 2 runs (116 atoms): 116 to 150 s each on 16 vCPUs (AMD EPYC).", "HSE06-D3(BJ) single points on 3 structures in the DFT code, with a search for lower electronic states, 2 runs (116 atoms): 567 to 1,381 s each on 16 vCPUs (AMD EPYC, Intel Xeon).", "ωB97M-V single points on 3 structures in the DFT code, with a search for lower electronic states, 2 runs (116 atoms): 1,426 to 1,776 s each on 16 vCPUs (AMD EPYC).", "r²SCAN+rVV10 force constants by finite differences in the DFT code, 9 runs (101 to 116 atoms): 94 to 1,095 s each on 16 vCPUs (AMD EPYC, Intel Xeon).", "r²SCAN+rVV10 force constants by finite differences in the DFT code (15 atoms): 832 s on 8 vCPUs (Intel Xeon).", "HSE06-D3(BJ) single point, with a search for lower electronic states (116 atoms): 202 s on 16 vCPUs (AMD EPYC).", "ωB97M-V single point, with a search for lower electronic states (116 atoms): 456 s on 16 vCPUs (AMD EPYC)."]}